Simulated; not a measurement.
{"formula": "Sc5In4Al", "space_group": "P4/mmm", "property": "altermagnetism and spin splitting", "method": {"name": "r²SCAN", "program": "dft", "known_error": "Its classing of a given order agreed with a second analysis for all 137 antiferromagnets in our tests, so it is as sure as the calculated order and structure."}, "notes": ["The remaining notes are on the crystal's structure and ground state.", "r²SCAN can give a metal moments that are too large, or that the real one lacks, and can choose the wrong order."], "caution": "The crystal's structure or ground state is in some doubt; see the notes after the results.", "structure": {"cell": {"a": 3.166, "c": 21.619}, "sites": [["Sc", "1a", 0, 0, 0], ["Sc", "2g", 0, 0, 0.2039], ["Sc", "2g", 0, 0, 0.4079], ["In", "2h", 0.5, 0.5, 0.1018], ["In", "2h", 0.5, 0.5, 0.3051], ["Al", "1d", 0.5, 0.5, 0.5]], "relaxed_in": "r²SCAN", "starting_structure": "a calculated one from the Alexandria database"}, "values": {"is_altermagnet": false, "largest_spin_moment_within_a_sphere_μB": 0.41}, "ground_state": {"method": "r²SCAN", "program": "dft", "energy_above_hull_meV_per_atom": 6, "magnetic_order": "antiferromagnetic", "kind_of_order_is_decided_in_this_method": false}, "notes_on_the_results": {"notes": ["In the calculated order, spins are parallel out to 3.17 Å, and opposed in all of the Sc3–Sc3 pairs at 3.98 Å and in all of the Sc1–Sc2 pairs at 4.41 Å. An element's sites are numbered as they come in the structure. The real crystal's pattern can be another.", "It isn't an altermagnet, since a translation takes one spin's atoms to the other's, which makes the two spins' bands the same at every k-point. None of the orders that were searched is one.", "The remaining notes are on the crystal's structure and ground state.", "The crystal's relaxation moved far from the starting structure.", "The magnetic order is undecided, since the lowest states are too close to rank with confidence."]}}